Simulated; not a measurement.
{"material": "amorphous Si₇₅Ba₁₅Al₁₀ oxynitride with 16% N", "nominal_atomic_percent": {"Al": 3.75, "Ba": 5.62, "N": 10.0, "O": 52.5, "Si": 28.12}, "how_its_cells_were_made": "The learned potential PET-MAD-S 1.6 cooled 6 melts of about 99 atoms (starting temperature 3800 to 4300 K) at 83 to 96 K/ps, with its pressure corrected to DFT's, to 45% of their starting temperature, and then to 300 K in a few ps. VASP, in r²SCAN+rVV10 without spin, then relaxed each glass's atoms and volume at 0 K. Springs kept the hot anions from pairing. So fast a quench leaves more disorder than a real glass has, and the composition may really crystallise or unmix.", "cell": "Number 2 of 6. One cell's values scatter about the glass's.", "atoms_in_the_cell": {"Al": 4, "Ba": 5, "N": 10, "O": 52, "Si": 28}, "structure": {"method": "A learned potential's quench, last relaxed in r²SCAN+rVV10 by our DFT code.", "cubic_cell_side_angstrom": 11.233, "positions_angstrom": {"Al": [[1.49, 3.62, 7.7], [10.7, 4.77, 9.3], [4.02, 0.25, 2.64], [4.27, 5.36, 11.08]], "Ba": [[4.33, 0.79, 7.55], [3.13, 8.39, 0.57], [0.81, 10.36, 3.69], [0.85, 6.4, 5.71], [7.68, 5.89, 9.88]], "N": [[8.49, 1.72, 3.02], [4.66, 7.33, 2.9], [5.57, 8.47, 7.26], [1.39, 8.08, 9.06], [2.1, 6.06, 3.48], [7.51, 9.92, 6.97], [4.4, 4.81, 4.51], [2.97, 10.45, 9.73], [6.59, 2.95, 3.95], [3.79, 7.71, 5.16]], "O": [[3.19, 6.82, 7.48], [5.52, 6.51, 0.38], [3.11, 9.39, 7.28], [5.17, 4.0, 10.5], [10.96, 0.88, 9.78], [4.53, 1.42, 10.57], [9.6, 8.71, 2.02], [10.17, 8.85, 8.06], [7.31, 8.26, 9.41], [7.17, 7.68, 2.07], [9.99, 10.94, 6.34], [9.36, 4.22, 8.18], [0.3, 8.93, 5.73], [0.94, 8.88, 1.6], [6.4, 10.77, 9.17], [1.22, 5.4, 8.46], [9.53, 5.56, 5.94], [6.8, 2.11, 9.71], [8.54, 0.3, 10.63], [0.9, 10.48, 7.84], [2.87, 4.18, 6.77], [2.56, 1.15, 3.09], [10.28, 6.52, 9.23], [10.46, 8.63, 10.7], [10.05, 1.99, 0.79], [1.67, 3.55, 2.09], [0.11, 3.79, 6.58], [7.72, 0.87, 5.5], [7.06, 5.33, 5.01], [4.33, 2.25, 5.64], [2.05, 3.19, 4.61], [7.87, 7.6, 5.87], [5.68, 0.74, 2.68], [1.93, 1.87, 8.17], [9.05, 6.76, 3.73], [9.14, 6.26, 1.18], [9.94, 4.5, 10.87], [6.25, 5.19, 2.54], [3.18, 5.36, 1.15], [6.09, 9.13, 4.59], [0.5, 5.68, 1.27], [9.94, 4.01, 2.32], [8.38, 0.94, 8.06], [10.6, 10.79, 0.89], [3.33, 6.3, 9.96], [0.03, 1.88, 3.23], [3.53, 10.98, 1.04], [1.99, 1.51, 10.85], [6.47, 2.55, 1.04], [0.55, 3.35, 9.39], [3.8, 9.94, 3.49], [8.95, 3.1, 5.61]], "Si": [[6.02, 4.53, 4.04], [10.04, 0.67, 11.1], [6.75, 8.75, 6.02], [10.86, 7.99, 9.27], [6.71, 9.29, 8.41], [1.05, 1.81, 9.56], [8.35, 6.28, 5.11], [1.87, 5.18, 2.07], [3.97, 8.07, 6.82], [9.93, 2.37, 2.35], [7.55, 0.7, 9.42], [5.69, 2.52, 10.84], [8.43, 0.05, 6.7], [1.62, 2.45, 3.25], [6.74, 1.93, 2.54], [3.22, 0.43, 10.84], [4.63, 8.66, 4.0], [10.76, 9.17, 0.95], [9.77, 4.07, 6.63], [10.25, 5.05, 1.09], [3.66, 6.32, 4.01], [2.1, 9.65, 8.58], [8.74, 7.38, 2.27], [3.47, 3.55, 5.4], [5.9, 6.66, 1.95], [10.96, 9.77, 6.96], [8.0, 2.22, 4.64], [2.27, 6.59, 8.8]]}}, "density": {"method": "The volume that VASP's r²SCAN+rVV10 gave after the learned potential's quench.", "known_error": "It was 4% from the measured density (root mean square) in 45 oxide glasses and dense films.", "g_per_cm3": 2.99}, "thermal_conductivity": {"method": "Calculated by the harmonic theory of Allen and Feldman, in r²SCAN+rVV10 without spin, by our plane-wave PAW DFT code. That relaxed the cell's atoms again at its volume, to 0.003 eV/Å, and found its force constants by perturbation theory, at 500 eV and Γ. They were interpolated to 4×4×4 wavevectors, with the long-ranged forces of the Born charges. A mode's diffusivity sums its couplings to the others by the heat flux, and we gave that sum's delta function a Gaussian's standard deviation of 1.5 meV, which is four spacings of the lower half of the modes. The modes have Bose–Einstein statistics, and the structure is frozen at every temperature. Anharmonicity, the long free paths of sound waves, any electrons' heat and a film's interfaces are left out.", "known_error": "It usually reads low, and it failed its check on films. For about 55 bulk oxide glasses at room temperature, it gave a median 0.8 of the measured value, and 0.65 to 1.1 for eight in ten. About a quarter of those were measured as diffusivities, which we multiplied by our own heat capacities. For 19 oxide and nitride films the median was 0.8 too, but that range was 0.5 to 1.6, and it predicted the changes between one laboratory's films no better than assuming none. In–Zn and In–Ga–Zn oxides read 0.45 to 0.75, and no oxide of Hf or Zr could be checked. Other temperatures are nearly unchecked, and the cold values can be much lower still, as Si₃N₄'s was at 100 K.", "at_300_k_w_per_m_k": 0.882, "along_x_y_and_z_at_300_k_w_per_m_k": [0.9, 0.884, 0.862], "by_temperature_w_per_m_k": {"100 K": 0.415, "150 K": 0.594, "200 K": 0.722, "250 K": 0.814, "300 K": 0.882, "400 K": 0.973, "500 K": 1.03, "600 K": 1.06}}, "dielectric_response": {"method": "Perturbation theory in r²SCAN+rVV10 by our DFT code, on a shifted 2×2×2 mesh, with the ions' part from the harmonic modes at Γ. One soft mode can dominate that part in a cell.", "known_error": "These weren't themselves checked against measurements. In 356 oxide cells both constants were a median 2% above those of a method in VASP, whose static constant erred by about 25% against measured oxides. That one was 1.6 to 1.8 times too high for five of nine films with much La or Zr, and only 0.4 to 0.6 of the four highest measured constants, those of Nb₂O₅, SrTa₂O₆, LaLuO₃ and a bismuth borate.", "electronic_dielectric_constant": 2.6, "static_dielectric_constant": 6.3, "mean_born_charges_e": {"Al": 2.83, "Ba": 2.61, "N": -2.11, "O": -1.76, "Si": 3.15}}, "run_times": ["r²SCAN+rVV10 relaxation, perturbation theory with a field and Allen–Feldman sums in our DFT code (99 atoms): 337 s on 16 vCPUs (AMD EPYC)."]}